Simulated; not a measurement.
{"material": "amorphous SiO₂/largely crystalline HfO₂ with an oxide layer of 75% Sn and 25% C", "family": "dipole layers between amorphous silica and largely crystalline hafnia", "design": {"dopant": "C", "codopant": "Sn", "share": 75}, "added_cations_1e14_per_cm2": {"C": 1.81, "Sn": 5.44}, "method": "Learned potentials made this structure. NEP89 quenched the two films, and PET-MAD relaxed them, and then, with every mass set to 25 u, melted the middle of the stack at 5000 K, held it at 3200 K for 4.5 ps, cooled it to 1400 K in 9 ps and then to 100 K, and relaxed it. r²SCAN at 500 eV (PAW, Γ point, dipole correction) then relaxed it for up to 12 steps, towards 0.12 eV/Å. Atoms tagged 0 stayed where the potentials put them, and those tagged 2 moved as one body. The undoped stacks' and crystalline oxides' values were calculated beforehand in the DFT code, with the same PAW files. A threshold shift is the vacuum step of a blank, which is the same stack with a layer of HfO₂, less this stack's. In trials with C alone, no chain of bonds joined the silica to the hafnia in 12 of 16 cells. The shift of such a cell is that of two separate faces with the oxide between them, and not of a bonded gate stack. About half of the carbon was free CO₂.", "check_against_measurements": "This method missed its check: for six elements, differences between mean shifts were 0.32 V off, where 0.25 was allowed and predicting no change gives 0.44. That supports a large change's direction, and not its size. The other quantities are unchecked. No measured shift was compared for C. No measured shift was compared for Sn.", "limits": "There is no silicon channel, gate metal or fixed charge, and the layer was put at the interface by hand. The potentials have no explicit long-range electrostatics. PET-MAD's energies favour large dipoles more than r²SCAN's do, so it probably exaggerates differences between layers. The slab's free faces can set its gap. The melt's height is fixed by an assumed volume for each oxide, which the added thickness mostly repeats.", "note": "This is one small glass. Its step scatters from glass to glass by 0.6 to 1.2 V, depending on the layer, so only the mean of many is a prediction. A state's shares are as the DFT code divides it among the atoms, and another division would give other shares.", "zero_of_the_shifts": "The blank only adds HfO₂ to HfO₂, which should shift nothing, yet its vacuum step lies 0.26 ± 0.05 V from that of the stack with no layer, for an unknown cause. So the zero of these shifts is unsure by about that much, and those from the blank were mostly more negative than the measured ones. This layer's mean shift is negative from the blank and positive from the stack with no layer, so the calculation doesn't show which way it moves a threshold.", "threshold_shift_of_all_cells_V": {"mean": -0.036, "standard_error": 0.083, "cells": 109, "mean_from_the_stack_with_no_layer": 0.243}, "r2SCAN": {"vacuum_step_hafnia_less_silica_eV": -0.985, "slab_gap_eV": 2.329, "highest_filled_state_shares": {"O": 0.95, "Si": 0.0, "Hf": 0.05, "C": 0.0, "Sn": 0.0}, "lowest_empty_state_shares": {"O": 0.58, "Si": 0.02, "Hf": 0.03, "C": 0.0, "Sn": 0.36}, "threshold_shift_V": 0.217, "largest_force_left_eV_per_angstrom": 0.07, "dopants": {"C": {"effective_coordination_number": 2.46, "oxygen_bond_angstrom": 1.222, "share_of_its_oxygens_on_Si": 0.0, "share_of_its_oxygens_on_Hf": 0.2}, "Sn": {"effective_coordination_number": 4.79, "oxygen_bond_angstrom": 2.022, "share_of_its_oxygens_on_Si": 0.36, "share_of_its_oxygens_on_Hf": 0.36}}, "Si_O_Si_bridges": 43, "oxygens_on_one_Si": 10, "O_O_bonds": 0}, "structure_from_the_learned_potentials": {"cell_angstrom": [10.5, 10.5, 30.0], "elements": "O Si Si O O Si Si O O Si O O O O O O Si Si O O O O O Si O O O O O Si O O Si Si Si O O O O O Si O Si O O Si O Si O O O O O O Si Si Si O Si O Si O O O O O Si Si Si O O O O O Hf O O O O O Hf O Hf O Hf O O O O Hf O O O O O Hf O Hf Hf O Hf O O Hf Hf O O O O Hf O O Hf O O Hf Hf O Hf Hf O Hf Hf O O O Hf O O O O Hf O Hf O O Hf Hf O O O O O O O C Sn O O O O O C O Sn O Sn Sn O O O Sn O Sn O O O O", "tags": "100010010110110111110011000011111010011100101100100110011100101100100111222212212121221211222221122221211212112212211212111111212112211222111111111111111111111111111111", "positions_angstrom": [[0.856, 2.737, 10.882], [0.858, 0.258, 6.782], [0.683, 7.931, 6.434], [0.767, 7.976, 8.064], [10.021, 2.324, 13.14], [5.648, 7.048, 6.689], [1.409, 3.101, 6.847], [4.786, 5.742, 13.056], [6.904, 7.275, 5.636], [2.778, 10.229, 11.057], [10.122, 8.81, 12.67], [8.52, 2.298, 8.309], [4.381, 10.279, 11.261], [8.93, 0.376, 11.876], [2.857, 6.079, 8.154], [2.045, 9.901, 12.483], [0.771, 6.08, 11.8], [8.906, 1.159, 13.328], [8.08, 8.304, 11.106], [2.208, 9.017, 10.124], [10.346, 3.455, 6.589], [1.143, 9.414, 5.9], [0.846, 1.336, 17.162], [9.279, 9.373, 11.424], [4.306, 6.373, 6.033], [8.108, 4.556, 7.088], [7.948, 8.412, 7.721], [8.141, 2.042, 5.836], [9.301, 0.16, 14.572], [7.816, 2.745, 9.789], [9.79, 6.516, 11.324], [1.758, 5.954, 10.523], [5.375, 6.314, 11.644], [8.178, 8.204, 6.1], [5.714, 9.325, 11.217], [1.36, 10.481, 8.305], [1.685, 6.778, 5.906], [2.653, 1.178, 10.34], [6.253, 9.42, 9.693], [1.504, 7.156, 12.808], [8.206, 0.493, 6.39], [6.148, 6.028, 7.837], [10.233, 3.288, 11.855], [6.993, 0.261, 7.485], [5.044, 5.806, 16.39], [1.143, 8.727, 13.226], [1.627, 2.932, 8.434], [8.802, 3.104, 6.913], [10.097, 9.443, 10.034], [5.395, 8.51, 7.418], [6.852, 3.969, 9.339], [8.898, 3.345, 10.896], [4.487, 5.935, 10.344], [9.749, 0.4, 6.904], [2.838, 5.842, 6.56], [2.119, 2.641, 9.928], [8.279, 6.7, 10.808], [6.978, 5.986, 11.503], [6.639, 9.308, 8.153], [1.596, 1.596, 6.214], [3.391, 5.606, 17.052], [2.412, 4.269, 6.274], [5.222, 7.903, 11.702], [6.789, 1.739, 10.526], [9.667, 7.594, 5.911], [8.064, 9.692, 5.395], [3.075, 5.458, 9.701], [0.899, 9.18, 9.155], [7.376, 5.182, 8.405], [8.321, 6.167, 9.282], [0.385, 4.653, 12.475], [3.196, 3.852, 10.033], [4.579, 6.564, 22.794], [4.249, 8.313, 24.604], [3.101, 10.064, 24.178], [7.058, 4.814, 24.558], [8.507, 4.965, 20.586], [9.502, 8.316, 24.602], [7.101, 10.067, 22.599], [1.166, 8.952, 14.799], [0.437, 1.314, 23.072], [3.16, 8.086, 20.58], [5.694, 4.813, 23.08], [9.692, 8.839, 16.884], [3.104, 3.063, 24.176], [1.806, 4.819, 24.555], [6.047, 3.029, 18.974], [7.107, 6.558, 22.597], [0.71, 3.301, 18.988], [7.556, 10.174, 20.536], [4.577, 3.064, 22.785], [4.575, 10.066, 22.794], [9.828, 6.567, 22.789], [1.804, 1.314, 24.544], [9.501, 4.819, 24.605], [1.936, 9.804, 20.429], [0.576, 8.321, 20.865], [8.357, 6.564, 24.182], [5.692, 1.316, 23.083], [9.499, 1.31, 24.6], [8.355, 3.065, 24.187], [6.798, 10.433, 15.995], [1.851, 3.068, 22.592], [2.081, 3.249, 20.466], [1.01, 9.884, 16.581], [7.107, 3.064, 22.6], [0.904, 1.2, 20.717], [9.827, 3.068, 22.796], [8.314, 6.632, 18.439], [9.81, 8.254, 19.004], [9.821, 10.064, 22.784], [7.06, 8.313, 24.55], [4.756, 8.525, 19.359], [1.851, 10.061, 22.591], [1.856, 6.563, 22.592], [9.95, 1.588, 19.211], [7.264, 3.207, 20.466], [4.246, 1.318, 24.604], [7.159, 6.522, 20.515], [3.103, 6.563, 24.18], [6.06, 4.838, 21.044], [5.049, 1.368, 19.117], [2.073, 6.425, 20.279], [5.794, 6.696, 19.039], [3.177, 4.82, 20.525], [3.154, 2.208, 19.1], [0.442, 4.818, 23.077], [8.573, 1.49, 20.741], [1.808, 8.316, 24.549], [0.468, 6.536, 18.924], [9.125, 10.244, 19.05], [8.355, 10.063, 24.181], [7.058, 1.318, 24.559], [9.866, 4.841, 19.17], [5.938, 8.339, 20.992], [4.248, 4.81, 24.599], [0.441, 8.317, 23.074], [5.69, 8.315, 23.08], [3.137, 6.487, 18.379], [5.995, 1.34, 20.988], [0.628, 4.851, 20.915], [4.748, 1.338, 17.092], [8.721, 3.12, 18.806], [8.419, 8.26, 20.496], [2.701, 6.274, 15.7], [0.057, 4.339, 15.98], [4.283, 6.774, 14.646], [4.744, 0.843, 14.284], [3.684, 10.269, 19.573], [5.14, 8.457, 17.3], [4.378, 2.52, 12.955], [4.618, 8.65, 14.517], [4.054, 1.91, 14.085], [6.22, 10.102, 19.062], [2.828, 2.067, 17.004], [1.136, 9.352, 18.566], [8.257, 9.287, 15.58], [6.029, 1.445, 12.349], [2.966, 4.062, 17.119], [2.913, 10.338, 16.428], [7.461, 7.449, 15.537], [4.864, 10.032, 15.981], [7.5, 1.931, 13.535], [6.582, 6.927, 17.236], [3.16, 2.372, 14.836], [9.904, 4.888, 16.784], [0.677, 3.8, 15.189], [6.547, 10.048, 12.381]]}, "structure_after_r2SCAN": {"cell_angstrom": [10.5, 10.5, 30.0], "elements": "O Si Si O O Si Si O O Si O O O O O O Si Si O O O O O Si O O O O O Si O O Si Si Si O O O O O Si O Si O O Si O Si O O O O O O Si Si Si O Si O Si O O O O O Si Si Si O O O O O Hf O O O O O Hf O Hf O Hf O O O O Hf O O O O O Hf O Hf Hf O Hf O O Hf Hf O O O O Hf O O Hf O O Hf Hf O Hf Hf O Hf Hf O O O Hf O O O O Hf O Hf O O Hf Hf O O O O O O O C Sn O O O O O C O Sn O Sn Sn O O O Sn O Sn O O O O", "tags": "100010010110110111110011000011111010011100101100100110011100101100100111222212212121221211222221122221211212112212211212111111212112211222111111111111111111111111111111", "positions_angstrom": [[1.121, 2.996, 10.936], [0.858, 0.258, 6.782], [0.683, 7.931, 6.434], [0.767, 7.976, 8.064], [10.25, 2.392, 13.056], [5.648, 7.048, 6.689], [1.409, 3.101, 6.847], [4.893, 5.745, 12.957], [6.904, 7.275, 5.636], [2.776, 10.234, 10.997], [10.086, 8.766, 12.771], [8.52, 2.298, 8.309], [4.354, 10.202, 11.254], [9.044, 0.386, 11.944], [2.857, 6.079, 8.154], [1.931, 9.99, 12.375], [0.86, 6.138, 11.698], [9.138, 1.265, 13.33], [8.133, 8.317, 11.098], [2.234, 8.995, 10.08], [10.346, 3.455, 6.589], [1.143, 9.414, 5.9], [0.939, 1.567, 16.927], [9.32, 9.373, 11.471], [4.306, 6.373, 6.033], [8.108, 4.556, 7.088], [7.948, 8.412, 7.721], [8.141, 2.042, 5.836], [9.597, 0.315, 14.597], [7.886, 2.783, 9.776], [9.962, 6.652, 11.073], [1.925, 5.829, 10.539], [5.519, 6.303, 11.566], [8.178, 8.204, 6.1], [5.731, 9.353, 11.208], [1.36, 10.481, 8.305], [1.685, 6.778, 5.906], [2.68, 1.187, 10.288], [6.28, 9.443, 9.69], [1.606, 7.24, 12.652], [8.206, 0.493, 6.39], [6.148, 6.028, 7.837], [10.363, 3.4, 11.8], [6.993, 0.261, 7.485], [5.154, 5.954, 16.084], [1.183, 8.751, 13.157], [1.627, 2.932, 8.434], [8.802, 3.104, 6.913], [10.15, 9.481, 10.092], [5.395, 8.51, 7.418], [6.852, 3.969, 9.339], [9.048, 3.37, 10.813], [4.625, 5.958, 10.261], [9.749, 0.4, 6.904], [2.838, 5.842, 6.56], [2.258, 2.682, 9.878], [8.385, 6.737, 10.732], [7.126, 5.971, 11.459], [6.639, 9.308, 8.153], [1.596, 1.596, 6.214], [3.54, 5.743, 16.79], [2.412, 4.269, 6.274], [5.38, 7.888, 11.682], [6.934, 1.748, 10.542], [9.667, 7.594, 5.911], [8.064, 9.692, 5.395], [3.218, 5.431, 9.648], [0.899, 9.18, 9.155], [7.376, 5.182, 8.405], [8.352, 6.18, 9.219], [0.302, 4.822, 12.467], [3.422, 3.816, 9.841], [4.78, 6.744, 22.416], [4.45, 8.493, 24.227], [3.302, 10.244, 23.801], [7.259, 4.994, 24.181], [8.701, 5.144, 20.24], [9.703, 8.496, 24.224], [7.302, 10.247, 22.222], [1.342, 8.912, 14.716], [0.638, 1.494, 22.695], [3.342, 8.291, 20.248], [5.895, 4.993, 22.703], [9.767, 8.925, 16.594], [3.305, 3.243, 23.799], [2.007, 4.999, 24.177], [6.259, 3.157, 18.563], [7.308, 6.738, 22.22], [0.905, 3.506, 18.644], [7.755, 10.35, 20.157], [4.778, 3.244, 22.408], [4.776, 10.246, 22.417], [10.029, 6.747, 22.412], [2.005, 1.494, 24.167], [9.702, 4.999, 24.228], [2.125, 9.996, 20.045], [0.775, 8.517, 20.49], [8.558, 6.744, 23.804], [5.893, 1.496, 22.706], [9.7, 1.49, 24.223], [8.556, 3.245, 23.81], [6.863, 10.483, 15.411], [2.052, 3.248, 22.215], [2.277, 3.446, 20.114], [1.006, 10.126, 16.269], [7.308, 3.244, 22.223], [1.094, 1.381, 20.346], [10.028, 3.248, 22.419], [8.464, 6.761, 18.089], [9.986, 8.411, 18.664], [10.022, 10.244, 22.406], [7.261, 8.494, 24.173], [4.92, 8.669, 19.004], [2.052, 10.241, 22.214], [2.057, 6.743, 22.215], [10.147, 1.79, 18.84], [7.453, 3.38, 20.077], [4.447, 1.498, 24.227], [7.339, 6.683, 20.15], [3.304, 6.743, 23.802], [6.248, 5.007, 20.651], [5.254, 1.509, 18.746], [2.25, 6.619, 19.95], [5.95, 6.852, 18.684], [3.365, 5.015, 20.178], [3.355, 2.349, 18.793], [0.643, 4.998, 22.7], [8.745, 1.672, 20.365], [2.009, 8.496, 24.172], [0.649, 6.719, 18.575], [9.326, 10.43, 18.688], [8.556, 10.243, 23.803], [7.258, 1.498, 24.182], [10.05, 5.028, 18.821], [6.121, 8.507, 20.613], [4.449, 4.99, 24.222], [0.642, 8.497, 22.696], [5.89, 8.495, 22.703], [3.322, 6.688, 18.076], [6.168, 1.503, 20.606], [0.822, 5.043, 20.555], [4.912, 1.459, 16.726], [8.916, 3.321, 18.44], [8.604, 8.432, 20.132], [2.776, 6.338, 15.448], [0.335, 4.497, 15.701], [4.307, 6.932, 14.39], [4.818, 1.058, 13.982], [3.838, 10.406, 19.088], [5.281, 8.61, 16.919], [4.695, 2.817, 12.736], [4.482, 8.82, 14.206], [4.24, 2.221, 13.814], [6.418, 10.248, 18.675], [2.969, 2.216, 16.711], [1.3, 9.528, 18.176], [8.368, 9.334, 15.275], [6.259, 1.508, 12.381], [3.152, 4.196, 16.922], [2.919, 10.696, 15.985], [7.558, 7.52, 15.179], [4.901, 10.179, 15.647], [7.738, 2.042, 13.527], [6.72, 7.026, 16.892], [3.377, 2.717, 14.562], [10.144, 5.11, 16.423], [0.992, 3.89, 14.984], [6.606, 10.086, 12.332]]}, "run_times": ["melt and quench of 2 cells with the learned potential PET-MAD, 64 runs (168 atoms): 2,251 to 5,944 s each on 4 vCPUs (AMD EPYC, Intel Xeon).", "r²SCAN relaxation, 119 runs (168 atoms): 182 to 920 s each on 16 vCPUs (AMD EPYC, Intel Xeon).", "HSE06 single point, 4 runs (168 atoms): 528 to 928 s each on 16 vCPUs (AMD EPYC, Intel Xeon)."]}